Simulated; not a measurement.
{"formula": "DyZnAl", "space_group": "P6_3/mmc", "property": "plasma frequency and Fermi velocity", "method": {"name": "r²SCAN", "program": "Our DFT code and BoltzTraP2 26.3.1", "known_error": "In our tests on 28 metals, its plasma frequencies missed the measured ones by 13% in the median and were mostly too high, most of all in the magnets Fe and FeSn, at 1.7 and 2.6 times the measured."}, "notes": ["BoltzTraP2 interpolated the bands from 16016 irreducible k-points. The sums over the Fermi surface are at 300 K, without spin–orbit coupling. The plasma frequency is Drude's, unscreened. All electrons are taken to have one mean free path λ, which isn't calculated. Correlations that make electrons heavier are left out.", "The remaining notes are on the crystal's structure and ground state.", "A real form can lie above another if it is made at high pressure or temperature. DFT can also misrank two forms, as r²SCAN puts rutile above anatase, and hcp Co above bcc.", "Dy is calculated as trivalent, with its 4f electrons held in the core, so their moment and levels are left out. Its PAW file is pslibrary's, regenerated with an added f projector that was set by agreement with VASP."], "caution": "Some of these results are doubtful; see the notes after them.", "values": {"plasma_frequency_eV": 4.26, "rms_fermi_velocity_1e5_m_per_s": 4.72, "resistivity_times_mean_free_path_1e-16_ohm_m2": 14.9, "lowest_plasma_frequency_eV": 3.44, "highest_plasma_frequency_eV": 4.62, "resistivity_times_mean_free_path_along_best_axis_1e-16_ohm_m2": 13.8, "resistivity_times_mean_free_path_along_worst_axis_1e-16_ohm_m2": 17.6}, "structure": {"cell": {"a": 4.432, "c": 7.213}, "sites": [["Dy", "2a", 0, 0, 0], ["Zn", "2c", "1/3", "2/3", 0.25], ["Al", "2d", "1/3", "2/3", 0.75]], "relaxed_in": "r²SCAN", "starting_structure": "a calculated one from the Materials Project"}, "ground_state": {"method": "r²SCAN", "program": "our DFT code", "energy_above_hull_meV_per_atom": 13, "magnetic_order_without_4f_moments": "none"}, "notes_on_the_results": {"notes": ["The plasma frequency is 4.62 eV in the ab plane and 3.44 along c, with a root mean square of 4.26. On their own k-mesh, these sums have 0.64 states per eV and atom at the Fermi level.", "The resistivity times λ is 13.8 × 10⁻¹⁶ Ω m² in the ab plane and 17.6 along c, with a harmonic mean of 14.9.", "These figures aren't quite converged: between the two densest k-meshes that were used, the lowest, the middle and the highest plasma frequency differ by 0.18, 0.02 and 0.02 eV, and their root mean square by 1%.", "The remaining notes are on the crystal's structure and ground state.", "Another structure of this formula, one built by analogy with a form of SmZnAl, in space group C2/m, lies 6 meV per atom below the crystal."]}, "run_times": {"this_property": ["Our DFT code, r²SCAN single point with band energies, 2 runs (6 atoms, 486 k-points): 14 s (bands at 64 k-points) and 15 s (bands at 135 k-points) on 4 vCPUs (AMD EPYC).", "Our DFT code, r²SCAN single point with band energies, 22 runs (6 atoms, 486 k-points): from 6 s (bands at 320 k-points) to 23 s (bands at 1,780 k-points) on 16 vCPUs (AMD EPYC), summing to 4.9 min.", "BoltzTraP2, band interpolation and Boltzmann transport, 5 runs (6 atoms, 6 bands): from 11 s (64 irreducible k-points) to 50 s (2,093 irreducible k-points) on 4 vCPUs (AMD EPYC), summing to 1.7 min.", "BoltzTraP2, band interpolation and Boltzmann transport, 2 runs (6 atoms, 6 bands): 4.1 min (5,890 irreducible k-points) and 31 min (16,016 irreducible k-points) on 32 vCPUs.", "Together these used 20 vCPU-hours."]}}